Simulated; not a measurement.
{"material": "amorphous Mg₁O₀.₇₃N₀.₁₈ on monolayer WSe₂", "family": "amorphous insulators on monolayer channels", "design": {"channel": "WSe2", "host": "Mg", "guest": null, "share": 0.3, "nitrogen": 0.2}, "what": "one periodic stack of amorphous Mg₁O₀.₇₃N₀.₁₈ and monolayer WSe₂, with two interfaces", "formula": "Mg84W12H8N16O64Se24", "method": "A stack is periodic, with one perfect trigonal prismatic sheet of 12 formula units between the two faces of a film of the insulator. The film was melted and quenched alone by the learned potential PET-MAD, with every mass set to 25 u, and four hydrogens on each face, which extra anions balance (two H₂O in an oxide). Restraints kept it within 21 Å, the anions apart, and each hydrogen on an anion near its face. That potential, with D3's dispersion, laid the sheet on the film and set the stack's height. Then r²SCAN+rVV10 relaxed its atoms for up to about eight steps at Γ, and r²SCAN at one other k-point lined up the sheet and the film's middle by the potentials at their atoms. The insulator's edges are medians over 6 cells of the glass alone, which PET-MAD quenched and r²SCAN relaxed. They are from PBE0 with 1/ε∞ of exact exchange, in one snapshot of PET-MAD's zero-point and 300 K vibrations. The sheet is cut from the 2H crystal, as r²SCAN+rVV10 relaxes that. Its edges are the free sheet's in HSE06, each moved as spin–orbit coupling moves r²SCAN's. The code is our DFT code, but for the crystal, the spin–orbit shifts and the glass's ε∞, which are VASP's.", "check_against_measurements": {"summary": "This method failed its check, against 20 barriers for holes by photoemission on MoS₂ and WS₂ of one or more layers. A change of insulator was 1.31 eV off (root mean square), where 0.5 was allowed and predicting no change gives 1.28. The values were 1.0 eV off, and the worst, one each of TiO₂ and ZnO, 2.5 eV. Three changes of channel on silica were 0.95 eV off, against 0.57. Six conduction edges by internal photoemission were from 0.4 eV too low to 1.4 eV too high. These figures are from before hydrogen was tethered to the anions in the melt. The channel's gap, which the barrier for electrons subtracts, is unchecked, as are the density, the permittivity and the bonds.", "properties": {}}, "caveats": ["The barriers rest on the dipoles of the film's faces, which the potential and the assumed amount of hydrogen set, and the standard errors leave that out. The potential feels no long-range field, and nothing keeps a film unpolarised. So a stack's barriers are for the film's middle, between faces whose own can differ by 2 eV. An insulator that is grown on a sheet may meet it quite differently, and its screening of the sheet's gap isn't included.", "A stack has a gap if r²SCAN gives it over 0.3 eV at its one k-point. The others are averaged in, and the mean is unsound if they are the majority.", "By our own rule, a cell is partly crystallised if its cations' strongest Bragg peak is over half a perfect crystal's. Glassy ones have 0.15 to 0.4 of it, and some lie between.", "The hybrid's gaps of these glasses can miss those of real films by about 2 eV either way. Silica's is 9.9 eV against a measured 8.9 (Afanas'ev and Stesmans, 2000).", "The quick quench leaves defects in some films, such as molecules of water, or silicon with under four anions."], "this_stack": {"electron_barrier_ev": 1.426, "hole_barrier_ev": 0.63, "r2scan_gap_at_one_k_point_ev": 0.601}, "mean_of_all_stacks": {"electron_barrier_ev": 1.751, "hole_barrier_ev": 0.305, "percent_with_a_gap": 93.75}, "partly_crystallised": false, "strongest_bragg_peak_of_the_cations": 0.151, "closest_pair_across_without_hydrogen": {"atoms": "Se–Mg", "angstrom": 2.76}, "hydrogens_on_no_anion": 0, "quench_ps": 15.6, "structure_from_learned_potential": {"lattice_angstrom": [[11.424, 0.0, 0.0], [-5.712, 9.894, 0.0], [0.0, 0.0, 26.438]], "sites_fractional": [["W", 0.2066, 0.6848, 0.0573], ["Se", 0.8728, 0.3492, 0.995], ["Se", 0.8744, 0.3503, 0.1195], ["W", 0.3735, 0.0173, 0.0569], ["Se", 0.0414, 0.6865, 0.9944], ["Se", 0.04, 0.6842, 0.1203], ["W", 0.2072, 0.184, 0.0552], ["Se", 0.8743, 0.8509, 0.9942], ["Se", 0.8733, 0.852, 0.1201], ["W", 0.3737, 0.5174, 0.0561], ["Se", 0.0392, 0.1835, 0.9929], ["Se", 0.0422, 0.1844, 0.1185], ["W", 0.5403, 0.8504, 0.0567], ["Se", 0.207, 0.5189, 0.9943], ["Se", 0.2074, 0.5171, 0.1197], ["W", 0.5415, 0.3519, 0.0558], ["Se", 0.2068, 0.0153, 0.9936], ["Se", 0.2076, 0.0197, 0.1195], ["W", 0.7078, 0.6843, 0.0568], ["Se", 0.3744, 0.3513, 0.9926], ["Se", 0.3735, 0.3499, 0.1175], ["W", 0.8733, 0.0178, 0.0566], ["Se", 0.5418, 0.6837, 0.994], ["Se", 0.5397, 0.6827, 0.1197], ["W", 0.7066, 0.182, 0.0569], ["Se", 0.3731, 0.8499, 0.9945], ["Se", 0.3742, 0.8513, 0.12], ["W", 0.8755, 0.519, 0.0565], ["Se", 0.5413, 0.1843, 0.9945], ["Se", 0.5406, 0.1849, 0.1191], ["W", 0.0406, 0.8514, 0.0575], ["Se", 0.7092, 0.5188, 0.9934], ["Se", 0.7082, 0.5176, 0.1186], ["W", 0.0416, 0.3508, 0.0565], ["Se", 0.706, 0.0163, 0.9936], ["Se", 0.707, 0.0165, 0.1195], ["Mg", 0.3511, 0.4536, 0.6013], ["N", 0.5465, 0.375, 0.2255], ["Mg", 0.073, 0.0695, 0.7895], ["O", 0.8772, 0.9917, 0.8073], ["Mg", 0.5045, 0.8481, 0.276], ["O", 0.5942, 0.9866, 0.8057], ["O", 0.7694, 0.4228, 0.6795], ["N", 0.4322, 0.4394, 0.8384], ["Mg", 0.0541, 0.7658, 0.4084], ["Mg", 0.2706, 0.758, 0.4703], ["Mg", 0.0162, 0.9084, 0.3234], ["O", 0.325, 0.8466, 0.728], ["Mg", 0.3475, 0.2899, 0.6845], ["N", 0.7955, 0.3362, 0.4342], ["Mg", 0.2468, 0.5453, 0.6832], ["O", 0.5746, 0.1248, 0.7101], ["O", 0.4196, 0.5259, 0.4335], ["O", 0.5701, 0.0285, 0.2429], ["Mg", 0.8185, 0.4235, 0.5069], ["N", 0.499, 0.4117, 0.7329], ["O", 0.1429, 0.0192, 0.5904], ["O", 0.3993, 0.1784, 0.3154], ["Mg", 0.3495, 0.9981, 0.3435], ["O", 0.1245, 0.3935, 0.8643], ["O", 0.8488, 0.7809, 0.2853], ["Mg", 0.4423, 0.0666, 0.6505], ["Mg", 0.4771, 0.4785, 0.3705], ["O", 0.435, 0.4987, 0.5333], ["O", 0.8627, 0.1806, 0.636], ["O", 0.6025, 0.5328, 0.3137], ["Mg", 0.9272, 0.7288, 0.5052], ["O", 0.4504, 0.0274, 0.8881], ["O", 0.1207, 0.9275, 0.7801], ["Mg", 0.4141, 0.3629, 0.4754], ["O", 0.0623, 0.8884, 0.4638], ["Mg", 0.2847, 0.2019, 0.5709], ["Mg", 0.0867, 0.2627, 0.4957], ["Mg", 0.0059, 0.0609, 0.5642], ["Mg", 0.7432, 0.4636, 0.398], ["O", 0.6831, 0.6279, 0.6297], ["Mg", 0.2713, 0.04, 0.4712], ["O", 0.6964, 0.6653, 0.8746], ["Mg", 0.7629, 0.1015, 0.2577], ["O", 0.0188, 0.5446, 0.8957], ["O", 0.0954, 0.5763, 0.6628], ["O", 0.1396, 0.5575, 0.3021], ["O", 0.15, 0.8626, 0.3431], ["O", 0.3171, 0.8809, 0.6197], ["O", 0.3996, 0.1087, 0.8044], ["Mg", 0.0925, 0.3973, 0.7907], ["O", 0.8874, 0.0916, 0.2116], ["Mg", 0.23, 0.3917, 0.4122], ["Mg", 0.04, 0.6815, 0.85], ["O", 0.6007, 0.2003, 0.6104], ["Mg", 0.4435, 0.8652, 0.8557], ["Mg", 0.078, 0.521, 0.5215], ["Mg", 0.2156, 0.6977, 0.7754], ["N", 0.7394, 0.7308, 0.4912], ["Mg", 0.5492, 0.2283, 0.5443], ["Mg", 0.3454, 0.2136, 0.3862], ["O", 0.0007, 0.824, 0.8747], ["Mg", 0.6417, 0.5363, 0.808], ["Mg", 0.3016, 0.0027, 0.7473], ["Mg", 0.4494, 0.2926, 0.8052], ["O", 0.94, 0.9799, 0.38], ["Mg", 0.0416, 0.2332, 0.7129], ["O", 0.3154, 0.9181, 0.511], ["Mg", 0.782, 0.9945, 0.3567], ["Mg", 0.3743, 0.7555, 0.5917], ["O", 0.6848, 0.066, 0.3971], ["O", 0.6352, 0.1366, 0.5084], ["O", 0.7957, 0.2449, 0.8539], ["N", 0.9098, 0.2933, 0.7475], ["Mg", 0.0472, 0.2186, 0.2461], ["O", 0.5369, 0.3631, 0.4133], ["O", 0.0738, 0.0781, 0.2848], ["Mg", 0.6084, 0.3098, 0.7301], ["Mg", 0.1861, 0.777, 0.6719], ["O", 0.3912, 0.2028, 0.5136], ["O", 0.2566, 0.5517, 0.7578], ["Mg", 0.9562, 0.5465, 0.6101], ["Mg", 0.362, 0.4593, 0.7694], ["N", 0.2755, 0.3483, 0.3435], ["O", 0.3992, 0.6299, 0.6359], ["O", 0.1889, 0.3553, 0.6642], ["O", 0.5739, 0.861, 0.5693], ["Mg", 0.1083, 0.997, 0.6667], ["O", 0.1701, 0.2695, 0.775], ["Mg", 0.3248, 0.5556, 0.4943], ["Mg", 0.5234, 0.8828, 0.3932], ["Mg", 0.9565, 0.419, 0.2996], ["Mg", 0.6288, 0.3961, 0.6217], ["Mg", 0.7838, 0.2492, 0.3635], ["Mg", 0.4957, 0.5971, 0.8834], ["Mg", 0.6318, 0.5763, 0.5428], ["Mg", 0.7505, 0.8923, 0.5326], ["Mg", 0.8858, 0.7647, 0.6211], ["O", 0.299, 0.0977, 0.6868], ["O", 0.4254, 0.3325, 0.6173], ["O", 0.4077, 0.8619, 0.3349], ["O", 0.465, 0.8022, 0.4604], ["Mg", 0.65, 0.7304, 0.3106], ["Mg", 0.5983, 0.7592, 0.6315], ["O", 0.7053, 0.92, 0.2889], ["Mg", 0.9539, 0.4857, 0.7157], ["Mg", 0.4767, 0.4998, 0.25], ["Mg", 0.6656, 0.5841, 0.7046], ["Mg", 0.8064, 0.604, 0.3128], ["O", 0.8475, 0.9087, 0.5995], ["Mg", 0.9518, 0.355, 0.8959], ["Mg", 0.8275, 0.0069, 0.6546], ["Mg", 0.0403, 0.3246, 0.6077], ["Mg", 0.8107, 0.7899, 0.4154], ["O", 0.6635, 0.8884, 0.6938], ["N", 0.2558, 0.3615, 0.2368], ["Mg", 0.2114, 0.5956, 0.8857], ["O", 0.9742, 0.0362, 0.703], ["O", 0.9725, 0.5931, 0.4815], ["Mg", 0.8716, 0.9395, 0.2489], ["N", 0.915, 0.2202, 0.3145], ["Mg", 0.0136, 0.4941, 0.4273], ["Mg", 0.244, 0.9728, 0.8469], ["Mg", 0.7907, 0.1561, 0.4633], ["N", 0.1313, 0.437, 0.4642], ["Mg", 0.7639, 0.2288, 0.6854], ["O", 0.3916, 0.0724, 0.4124], ["Mg", 0.5836, 0.3334, 0.2981], ["Mg", 0.8428, 0.3994, 0.8067], ["Mg", 0.5685, 0.7042, 0.4513], ["Mg", 0.7626, 0.202, 0.577], ["O", 0.0227, 0.7994, 0.677], ["Mg", 0.2123, 0.7231, 0.3391], ["Mg", 0.0624, 0.1803, 0.3477], ["O", 0.1746, 0.1142, 0.8625], ["N", 0.9023, 0.0769, 0.5], ["Mg", 0.7999, 0.1142, 0.806], ["O", 0.9891, 0.7163, 0.5752], ["Mg", 0.0233, 0.0355, 0.4483], ["O", 0.2609, 0.6556, 0.5356], ["Mg", 0.5348, 0.9424, 0.7342], ["Mg", 0.5032, 0.9397, 0.5156], ["N", 0.9281, 0.3913, 0.5659], ["Mg", 0.1869, 0.8767, 0.5682], ["Mg", 0.2727, 0.2245, 0.2836], ["Mg", 0.9723, 0.7509, 0.7497], ["O", 0.6523, 0.3553, 0.804], ["O", 0.1639, 0.6809, 0.4092], ["Mg", 0.844, 0.8159, 0.835], ["O", 0.4069, 0.6966, 0.8849], ["Mg", 0.5836, 0.1505, 0.8347], ["N", 0.9989, 0.5938, 0.7798], ["O", 0.6488, 0.7904, 0.3838], ["Mg", 0.2354, 0.3109, 0.8555], ["O", 0.1491, 0.2661, 0.5662], ["O", 0.4632, 0.6555, 0.276], ["Mg", 0.2677, 0.497, 0.2929], ["N", 0.7742, 0.7065, 0.765], ["N", 0.2069, 0.2075, 0.444], ["N", 0.7798, 0.4094, 0.3223], ["Mg", 0.7966, 0.8871, 0.7433], ["O", 0.86, 0.6644, 0.3853], ["Mg", 0.5747, 0.2006, 0.4366], ["O", 0.6743, 0.4294, 0.5468], ["O", 0.2421, 0.7848, 0.8427], ["H", 0.5247, 0.0658, 0.2243], ["H", 0.2613, 0.3742, 0.1985], ["H", 0.4841, 0.3014, 0.2012], ["H", 0.6372, 0.4196, 0.2074], ["H", 0.7288, 0.641, 0.9043], ["H", 0.4671, 0.0391, 0.9238], ["H", 0.108, 0.0679, 0.8885], ["H", 0.9823, 0.8122, 0.9106]]}, "structure_after_r2scan": {"lattice_angstrom": [[11.424, 0.0, 0.0], [-5.712, 9.894, 0.0], [0.0, 0.0, 26.438]], "sites_fractional": [["W", 0.2247, 0.6982, 0.0581], ["Se", 0.8912, 0.3628, 0.9963], ["Se", 0.8932, 0.3641, 0.1209], ["W", 0.3925, 0.0309, 0.0575], ["Se", 0.0596, 0.7002, 0.9947], ["Se", 0.0595, 0.6987, 0.122], ["W", 0.2261, 0.1982, 0.0561], ["Se", 0.8936, 0.8655, 0.9951], ["Se", 0.892, 0.8662, 0.1211], ["W", 0.3925, 0.5311, 0.0569], ["Se", 0.0585, 0.1979, 0.9934], ["Se", 0.0604, 0.197, 0.1203], ["W", 0.5588, 0.8646, 0.0572], ["Se", 0.2251, 0.5318, 0.9947], ["Se", 0.2266, 0.5312, 0.1209], ["W", 0.5608, 0.366, 0.057], ["Se", 0.2259, 0.0294, 0.9939], ["Se", 0.2274, 0.0341, 0.1208], ["W", 0.7265, 0.6978, 0.0576], ["Se", 0.3939, 0.3653, 0.9931], ["Se", 0.3924, 0.3643, 0.119], ["W", 0.8919, 0.0326, 0.0576], ["Se", 0.5602, 0.698, 0.9943], ["Se", 0.5588, 0.6972, 0.1205], ["W", 0.7246, 0.1947, 0.0582], ["Se", 0.3905, 0.8632, 0.9946], ["Se", 0.3929, 0.8647, 0.1211], ["W", 0.895, 0.534, 0.0577], ["Se", 0.5598, 0.1987, 0.9949], ["Se", 0.5592, 0.1977, 0.1205], ["W", 0.0604, 0.8655, 0.0586], ["Se", 0.7286, 0.5326, 0.994], ["Se", 0.7275, 0.5324, 0.1203], ["W", 0.0606, 0.3638, 0.0577], ["Se", 0.725, 0.0308, 0.9938], ["Se", 0.7254, 0.0292, 0.1213], ["Mg", 0.346, 0.4505, 0.6011], ["N", 0.5529, 0.3772, 0.2245], ["Mg", 0.0532, 0.0646, 0.7842], ["O", 0.8603, 0.9818, 0.8069], ["Mg", 0.5065, 0.8458, 0.275], ["O", 0.5837, 0.9831, 0.8038], ["O", 0.7477, 0.4233, 0.684], ["N", 0.4137, 0.4294, 0.8408], ["Mg", 0.0556, 0.7651, 0.407], ["Mg", 0.2673, 0.7533, 0.4701], ["Mg", 0.0174, 0.9067, 0.3227], ["O", 0.314, 0.8434, 0.7299], ["Mg", 0.3362, 0.2875, 0.6853], ["N", 0.795, 0.3334, 0.4335], ["Mg", 0.2398, 0.5439, 0.6832], ["O", 0.5577, 0.1195, 0.7113], ["O", 0.4213, 0.524, 0.4332], ["O", 0.5716, 0.0231, 0.2394], ["Mg", 0.817, 0.4219, 0.5063], ["N", 0.4847, 0.4067, 0.7356], ["O", 0.143, 0.0193, 0.5917], ["O", 0.401, 0.1758, 0.3137], ["Mg", 0.3505, 0.9964, 0.3428], ["O", 0.1144, 0.4001, 0.8633], ["O", 0.8511, 0.7794, 0.2838], ["Mg", 0.4331, 0.0671, 0.6507], ["Mg", 0.4798, 0.4786, 0.37], ["O", 0.4323, 0.4932, 0.5336], ["O", 0.8587, 0.1791, 0.6374], ["O", 0.6043, 0.5306, 0.3128], ["Mg", 0.9277, 0.7275, 0.5041], ["O", 0.4952, 0.0317, 0.8972], ["O", 0.1063, 0.9239, 0.7786], ["Mg", 0.4133, 0.3589, 0.4752], ["O", 0.0616, 0.8862, 0.4625], ["Mg", 0.2843, 0.2012, 0.5709], ["Mg", 0.0888, 0.2601, 0.4948], ["Mg", 0.005, 0.0581, 0.564], ["Mg", 0.7447, 0.4616, 0.3971], ["O", 0.6779, 0.6226, 0.6288], ["Mg", 0.2719, 0.0386, 0.4705], ["O", 0.6831, 0.6578, 0.8744], ["Mg", 0.7637, 0.1004, 0.2568], ["O", 0.0184, 0.5513, 0.9051], ["O", 0.089, 0.578, 0.6639], ["O", 0.1403, 0.556, 0.2995], ["O", 0.1517, 0.8613, 0.3416], ["O", 0.3133, 0.8801, 0.6206], ["O", 0.3784, 0.0929, 0.8146], ["Mg", 0.0782, 0.3992, 0.7892], ["O", 0.8902, 0.0918, 0.2099], ["Mg", 0.2321, 0.3891, 0.4114], ["Mg", 0.0255, 0.6682, 0.8525], ["O", 0.6023, 0.1989, 0.6121], ["Mg", 0.4368, 0.8661, 0.857], ["Mg", 0.0772, 0.5141, 0.5201], ["Mg", 0.206, 0.6949, 0.7768], ["N", 0.7387, 0.7279, 0.4903], ["Mg", 0.549, 0.2236, 0.5447], ["Mg", 0.3457, 0.2123, 0.3851], ["O", 0.9905, 0.8171, 0.8734], ["Mg", 0.6223, 0.5258, 0.806], ["Mg", 0.2968, 0.0015, 0.7509], ["Mg", 0.4321, 0.2799, 0.8104], ["O", 0.9409, 0.9777, 0.379], ["Mg", 0.0245, 0.2316, 0.711], ["O", 0.3143, 0.915, 0.5108], ["Mg", 0.7826, 0.9913, 0.3555], ["Mg", 0.3714, 0.7549, 0.5917], ["O", 0.6862, 0.0628, 0.396], ["O", 0.636, 0.1337, 0.5089], ["O", 0.7904, 0.244, 0.8534], ["N", 0.8936, 0.2903, 0.7458], ["Mg", 0.048, 0.2195, 0.2463], ["O", 0.5373, 0.3605, 0.4118], ["O", 0.074, 0.076, 0.2836], ["Mg", 0.5885, 0.3017, 0.7312], ["Mg", 0.1806, 0.7783, 0.6728], ["O", 0.3908, 0.1992, 0.5142], ["O", 0.2474, 0.5505, 0.7578], ["Mg", 0.9671, 0.5541, 0.6062], ["Mg", 0.3467, 0.4514, 0.7703], ["N", 0.278, 0.3466, 0.342], ["O", 0.3925, 0.6263, 0.6358], ["O", 0.1799, 0.3531, 0.6646], ["O", 0.5712, 0.857, 0.5689], ["Mg", 0.1004, 0.9936, 0.6681], ["O", 0.1514, 0.2671, 0.7752], ["Mg", 0.3261, 0.5537, 0.4939], ["Mg", 0.5233, 0.8804, 0.3923], ["Mg", 0.9569, 0.4166, 0.2981], ["Mg", 0.6246, 0.3962, 0.6207], ["Mg", 0.7852, 0.2473, 0.3627], ["Mg", 0.4838, 0.5919, 0.8831], ["Mg", 0.6296, 0.5735, 0.5419], ["Mg", 0.7496, 0.8899, 0.5321], ["Mg", 0.8806, 0.7608, 0.6208], ["O", 0.2905, 0.0955, 0.6899], ["O", 0.4207, 0.3287, 0.619], ["O", 0.4089, 0.86, 0.3336], ["O", 0.4639, 0.7994, 0.4597], ["Mg", 0.6526, 0.7285, 0.309], ["Mg", 0.5915, 0.752, 0.6313], ["O", 0.7077, 0.9185, 0.2873], ["Mg", 0.9408, 0.4835, 0.7143], ["Mg", 0.4766, 0.4955, 0.2499], ["Mg", 0.6624, 0.5695, 0.7037], ["Mg", 0.809, 0.6028, 0.3118], ["O", 0.8462, 0.9074, 0.5997], ["Mg", 0.9438, 0.3615, 0.8946], ["Mg", 0.8201, 0.0029, 0.6544], ["Mg", 0.0362, 0.3201, 0.6071], ["Mg", 0.8116, 0.7877, 0.4145], ["O", 0.6539, 0.8841, 0.6928], ["N", 0.2575, 0.3592, 0.2354], ["Mg", 0.2073, 0.5996, 0.8871], ["O", 0.9652, 0.0337, 0.7047], ["O", 0.9739, 0.5911, 0.4817], ["Mg", 0.8756, 0.9408, 0.2485], ["N", 0.9166, 0.2184, 0.313], ["Mg", 0.0139, 0.4921, 0.4264], ["Mg", 0.1999, 0.9571, 0.8459], ["Mg", 0.7908, 0.1534, 0.4626], ["N", 0.1328, 0.435, 0.4629], ["Mg", 0.7452, 0.2244, 0.6827], ["O", 0.393, 0.0709, 0.4117], ["Mg", 0.5851, 0.3337, 0.2983], ["Mg", 0.824, 0.3857, 0.802], ["Mg", 0.5689, 0.7031, 0.4501], ["Mg", 0.7624, 0.1984, 0.5762], ["O", 0.0138, 0.7951, 0.6776], ["Mg", 0.2128, 0.7205, 0.3376], ["Mg", 0.064, 0.1787, 0.3472], ["O", 0.1457, 0.1067, 0.862], ["N", 0.9026, 0.0756, 0.5], ["Mg", 0.7881, 0.1085, 0.8051], ["O", 0.9893, 0.7198, 0.5746], ["Mg", 0.0235, 0.0337, 0.4474], ["O", 0.2584, 0.651, 0.5359], ["Mg", 0.5237, 0.9369, 0.7332], ["Mg", 0.5025, 0.9367, 0.5146], ["N", 0.9266, 0.3895, 0.5658], ["Mg", 0.1864, 0.8781, 0.5678], ["Mg", 0.2732, 0.2207, 0.2821], ["Mg", 0.9616, 0.7445, 0.7501], ["O", 0.6335, 0.3414, 0.8051], ["O", 0.1637, 0.6788, 0.4078], ["Mg", 0.8298, 0.8067, 0.834], ["O", 0.4026, 0.6984, 0.8888], ["Mg", 0.5754, 0.1453, 0.8365], ["N", 0.9883, 0.5843, 0.7819], ["O", 0.6492, 0.7873, 0.3824], ["Mg", 0.2125, 0.3044, 0.8539], ["O", 0.148, 0.2644, 0.5662], ["O", 0.4653, 0.6536, 0.2743], ["Mg", 0.2689, 0.495, 0.2922], ["N", 0.7628, 0.6973, 0.7649], ["N", 0.2082, 0.2049, 0.4432], ["N", 0.7819, 0.4078, 0.3214], ["Mg", 0.7802, 0.8763, 0.743], ["O", 0.8615, 0.663, 0.3842], ["Mg", 0.5753, 0.2006, 0.436], ["O", 0.6705, 0.425, 0.5458], ["O", 0.2304, 0.7814, 0.8455], ["H", 0.5206, 0.0639, 0.2282], ["H", 0.2605, 0.3724, 0.1971], ["H", 0.4967, 0.3023, 0.1996], ["H", 0.648, 0.4223, 0.2099], ["H", 0.7162, 0.6304, 0.9031], ["H", 0.5612, 0.0477, 0.9227], ["H", 0.0714, 0.0635, 0.8854], ["H", 0.9749, 0.8103, 0.9095]]}, "definitions": "The barrier for holes is the channel's valence edge less the insulator's, and that for electrons is the insulator's conduction edge less the channel's. By our own rule, the glass's valence edge passes over one filled level for every 20 anions, which in oxides usually puts it 0.2 to 0.7 eV under the highest, and with nitrogen can put it further. Its conduction edge passes over up to as many empty levels that are spread over fewer than ten atoms.", "run_times": ["r²SCAN and HSE06 on the channel in our DFT code, 2 runs (3 to 12 atoms): 24 to 45 s each on 16 vCPUs (AMD EPYC, Intel Xeon).", "melt, quench and vibrations of the glass with PET-MAD, 6 runs (136 atoms): 2,658 to 3,147 s each on 4 vCPUs (AMD EPYC).", "r²SCAN relaxation of the glass in our DFT code, 6 runs (136 atoms): 67 to 724 s each on 16 vCPUs (AMD EPYC, Intel Xeon).", "levels of the glass in our DFT code, once with HSE06 and twice with dielectric-dependent PBE0, 6 runs (136 atoms): 313 to 885 s each on 16 vCPUs (AMD EPYC, Intel Xeon).", "melt and quench of the film with PET-MAD, 16 runs (172 atoms): 2,345 to 2,972 s each on 4 vCPUs (AMD EPYC).", "relaxation of the sheet on the film with PET-MAD and D3, 16 runs (208 atoms): 515 to 872 s each on 4 vCPUs (AMD EPYC).", "r²SCAN+rVV10 relaxation of the stack in our DFT code, 16 runs (208 atoms): 94 to 367 s each on 16 vCPUs (AMD EPYC, Intel Xeon)."]}